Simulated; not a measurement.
{"formula": "C5H6N2O5", "space_group": "P-1", "property": "band gap", "method": {"name": "HSE06, without phonons or spin–orbit coupling, but for the values that name the coupling", "program": "dft", "known_error": ""}, "notes": ["Coordinates of k are in the reciprocal axes of the conventional cell."], "structure": {"cell": {"a": 5.796, "b": 6.561, "c": 9.29, "alpha": 76.93, "beta": 73.27, "gamma": 70.72}, "sites": [["C", "2i", 0.0089, 0.0154, 0.2362], ["C", "2i", 0.0433, 0.141, 0.0984], ["C", "2i", 0.1732, 0.71, 0.9502], ["C", "2i", 0.2166, 0.8441, 0.2968], ["C", "2i", 0.436, 0.8237, 0.7075], ["H", "2i", 0.0591, 0.4601, 0.753], ["H", "2i", 0.2058, 0.5277, 0.5843], ["H", "2i", 0.2282, 0.1283, 0.0251], ["H", "2i", 0.2435, 0.064, 0.5653], ["H", "2i", 0.4394, 0.4011, 0.1191], ["H", "2i", 0.4281, 0.2943, 0.7406], ["O", "2i", 0.1684, 0.588, 0.0746], ["O", "2i", 0.1685, 0.7353, 0.4205], ["O", "2i", 0.2227, 0.4629, 0.687], ["O", "2i", 0.3543, 0.2002, 0.3778], ["O", "2i", 0.4397, 0.8249, 0.2066], ["N", "2i", 0.2226, 0.9678, 0.6701], ["N", "2i", 0.4004, 0.7087, 0.8512]], "relaxed_in": "r²SCAN+rVV10", "starting_structure": "a measured one from the Crystallography Open Database"}, "values": {"band_gap_eV": 3.53, "gap_type": "indirect", "valence_top_at": "zone-boundary point k = (0, 0.5, 0)", "conduction_bottom_at": "zone-boundary point k = (0.5, 0.5, 0)", "least_direct_gap_eV": 3.69, "least_direct_gap_at": "zone-boundary point k = (0, 0.5, 0)", "band_gap_with_spin_orbit_eV": 3.53}, "ground_state": {"method": "r²SCAN+rVV10", "program": "dft", "energy_above_hull_meV_per_atom": 97, "band_gap_eV": 2.72, "magnetic_order": "none"}, "notes_on_the_results": {"notes": ["Spin–orbit coupling doesn't change the gap in r²SCAN on this structure, and so is taken not to change HSE06's.", "The remaining notes are on the crystal's structure and ground state.", "Its volume ends 8% smaller than in the measured structure from which it began. The calculation leaves out thermal and zero-point expansion."]}, "run_times": {"this_property": ["HSE06 single point with band energies (36 atoms, 32 k-points, bands at 5 k-points): 19 s on 16 vCPUs (AMD EPYC).", "r²SCAN single point, 2 runs (36 atoms): 4 s (32 k-points) and 9 s (140 k-points) on 16 vCPUs (AMD EPYC).", "r²SCAN single point with band energies, 3 runs (36 atoms, 32 k-points): from 8 s (bands at 60 k-points) to 19 s (bands at 132 k-points) on 16 vCPUs, summing to 36 s.", "r²SCAN+SOC single point with band energies (36 atoms, 32 k-points, with a search for the band edges over many further k-points): 13 s on 16 vCPUs (AMD EPYC).", "Together these used 22 vCPU-minutes.", "Of these, the runs added for a study of the band edges with spin–orbit coupling (methods run: r²SCAN, r²SCAN+SOC) used 17 vCPU-minutes.", "A calculation may also rest on runs that weren't added for it."]}}